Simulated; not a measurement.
{"formula": "Sc7Si2Te2", "space_group": "Imm2", "property": "orbital make-up of the electronic states", "method": {"name": "r²SCAN, with Löwdin's projections of the states", "program": "our DFT code", "known_error": "In our tests on 61 crystals, our DFT code and VASP agreed within 0.05 eV on a centre and 1 point on a share nine times in ten, but another choice of orbitals often changes a share by 10 to 60% of itself, and typically moves a centre by 0.1 eV, or by 0.3 for an early metal's d and 0.7 for a metal's p."}, "notes": ["Our DFT code projects the states on free atoms' orbitals, made orthogonal by Löwdin's method, and our own script averages over energy, so counts and shares are approximate.", "A shell's centre is the mean energy of the middle 80% of its filled states, over all its element's atoms, and its marks are the means around their 10% and 90% points. Its count includes its share of the bonds, so a formally empty shell has one too.", "Energies are from the Fermi level, and states are counted down to −17 eV. A shell may have gaps between its marks, so its centre is a mean and needn't be a level. Weight in a distant band can pull a mark far out, and the centre too.", "Densities of states are of both spins, and are converged to about 5%, except beside narrow peaks and in dips. Those at the Fermi level are averaged over about 0.1 eV, so beside a steep edge they take in its tail.", "The rest of the states lies in shells that aren't named, such as most elements' outer s, or in no orbital, as between the atoms. Most metals' empty p shells aren't projected on, so their neighbours' counts and shares take in part of that weight.", "The d shell of Sc is wide enough to take in part of the neighbours' states, so its weight in the filled states and at the Fermi level can be too high.", "These states are calculated without spin–orbit coupling, which would split Te 5p.", "The remaining notes are on the crystal's structure and ground state.", "r²SCAN can give a metal moments that are too large, or that the real one lacks, and can choose the wrong order."], "caution": "The crystal's structure or ground state is in some doubt; see the notes after the results.", "structure": {"cell": {"a": 4.006, "b": 13.854, "c": 8.791}, "sites": [["Sc", "2a", 0, 0, 0], ["Sc", "4d", 0, 0.1312, 0.4034], ["Sc", "4d", 0, 0.3162, 0.6147], ["Sc", "4d", 0, 0.3475, 0.2439], ["Si", "4d", 0, 0.2341, 0.9238], ["Te", "2a", 0, 0, 0.661], ["Te", "2b", 0, 0.5, 0.7607]], "relaxed_in": "r²SCAN", "starting_structure": "a calculated one from the Alexandria database"}, "values": {"filled_shells": {"Sc 3d": {"electrons_per_atom": 1.9, "centre_eV": -1.54, "lower_mark_eV": -5.3, "upper_mark_eV": -0.2}, "Si 3p": {"electrons_per_atom": 3.4, "centre_eV": -2.46, "lower_mark_eV": -3.9, "upper_mark_eV": -1.7}, "Te 5s": {"electrons_per_atom": 1.7, "centre_eV": -12.67, "lower_mark_eV": -13.1, "upper_mark_eV": -11.4}, "Te 5p": {"electrons_per_atom": 4.6, "centre_eV": -4.39, "lower_mark_eV": -5.5, "upper_mark_eV": -2.7}}, "states_at_the_fermi_level_per_eV_per_atom": 0.59, "mean_states_per_eV_per_atom_in_ranges_from_the_fermi_level": {"−1.5 to 0 eV": 0.56, "−0.3 to 0 eV": 0.89, "0 to 0.3 eV": 0.55, "0 to 1.5 eV": 0.8}, "shares_at_the_fermi_level_percent": {"Sc 3d": 83, "Si 3p": 3, "Te 5p": 2, "the rest": 12}, "states_at_the_fermi_level_per_eV_per_atom_of_its_element": {"Sc 3d": 0.77, "Si 3p": 0.11, "Te 5s": 0.006, "Te 5p": 0.062}}, "ground_state": {"method": "r²SCAN", "program": "our DFT code", "energy_above_hull_meV_per_atom": 35, "magnetic_order": "antiferromagnetic", "kind_of_order_is_decided_in_this_method": false}, "notes_on_the_results": {"notes": ["Within 1.5 eV of the Fermi level the density of states, per eV and atom and averaged over about 0.1 eV, is highest (1.33) at +0.60 eV. It stays above half of that from +0.33 to +1.03 eV. Within 1.5 eV of the Fermi level it is lowest (0.023) at −1.15 eV.", "The remaining notes are on the crystal's structure and ground state.", "The magnetic order is undecided, since the lowest states are too close to rank with confidence."]}, "run_times": {"this_property": ["Our DFT code, r²SCAN single point with density of states (22 atoms, 5×5×5 k-mesh, 9×9×9 k-mesh for the density of states, spin-polarised): 9.3 min on 16 vCPUs (AMD EPYC)."]}}